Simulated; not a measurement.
{"formula": "UIrS4", "space_group": "P2/m", "property": "one free layer's structure and bands, and the energy to peel it off the crystal", "method": {"name": "r²SCAN+rVV10, with HSE06 for the gap that is marked so", "program": "dft", "known_error": "Layers with moments or a Hubbard U are all but untested against measurement, and in our tests of r²SCAN+rVV10 on others its exfoliation energies lay within the wide scatter of measurements for three crystals and 35% under the one measurement for a fourth, the gaps of 11 monolayers were on average a fifth narrower than tunnelling spectra give on a substrate (which itself narrows them), and the ionisation energies of three dichalcogenides were within 0.15 eV of the usual values on a substrate, so that with the narrow gaps their affinities came out 0.4 to 0.6 eV too large, while wide-gap BN's ionisation energy was 1.5 eV too small. Those tests were all without HSE06."}, "notes": ["The gap is called direct or indirect in the zone of the layer's magnetic cell.", "X lies along the layer's a, and Y along its b.", "The f electrons may fill other orbitals in each run in HSE06 or with spin–orbit coupling, which isn't checked, so those gaps are less sure.", "The layer's other figures leave out spin–orbit coupling.", "The free layer keeps the order of spins that it has within the crystal, and no other was tried.", "The shortest contact between the crystal's layers is S–S.", "The layer was relaxed with about 14 Å of vacuum between its images, keeping its symmetry, and wasn't tested for distortions or unstable vibrations. Its cell is converged to about 0.3% by its stress, with any steps made between relaxations in fixed cells.", "The space group and the ground state are the bulk crystal's, as are the sizes of the errors in the later notes, though their warnings about the method hold for the layer too.", "The remaining notes are on the crystal's structure and ground state.", "A partly filled 5f shell has several states in r²SCAN, and a calculation can end in one that is up to 0.1 eV per atom above the lowest, with another gap and another ranking of the magnetic orders.", "The ground state's moments on uranium are the spins alone, without the orbital moments that spin–orbit coupling brings. The real moments on uranium, and their order, may be quite different, or they may vanish.", "r²SCAN puts the filled 5f levels of uranium too high and the empty ones too low, so the real gap may be much wider than r²SCAN's.", "With spin–orbit coupling a gap in r²SCAN+rVV10 is usually too narrow, so it needn't be nearer the real one than the gap without.", "r²SCAN+rVV10 can choose the wrong magnetic order, or give one to a crystal that really has none."], "caution": "Some of these results are doubtful; see the notes after them.", "structure": {"free_layer": {"layer_group_in_its_standard_setting": "p2/m11", "cell": {"a": 3.757, "b": 11.581, "gamma": 90.0}, "columns": ["element", "x", "y", "height_Å", "moment_within_its_sphere_μB"], "atoms": [["U", 0.0, 0.0, 0.0, -1.19], ["U", 0.0, 0.5, 0.0, 1.19], ["Ir", 0.5, 0.25, 0.0, 0.0], ["Ir", 0.5, 0.75, 0.0, 0.0], ["S", 0.5, 0.0889, -1.525, 0.06], ["S", 0.5, 0.5889, -1.525, -0.06], ["S", 0.0, 0.3121, -1.383, -0.05], ["S", 0.0, 0.8121, -1.383, 0.05], ["S", 0.0, 0.1879, 1.383, 0.05], ["S", 0.0, 0.6879, 1.383, -0.05], ["S", 0.5, 0.4111, 1.525, -0.06], ["S", 0.5, 0.9111, 1.525, 0.06]], "relaxed_in": "r²SCAN+rVV10"}, "bulk_crystal": {"cell": {"a": 5.791, "b": 3.757, "c": 5.919, "beta": 87.2}, "sites": [["U", "1a", 0, 0, 0], ["Ir", "1e", 0.5, 0.5, 0], ["S", "2m", 0.3636, 0, 0.233], ["S", "2n", 0.1907, 0.5, 0.7407]], "relaxed_in": "r²SCAN+rVV10", "starting_structure": "a calculated one from the Alexandria database"}}, "values": {"exfoliation_energy_meV_per_Å2": 19.9, "exfoliation_energy_meV_per_atom": 72, "exfoliation_energy_from_a_better_stacking_meV_per_Å2": 20.3, "layer_band_gap_eV": 0.76, "layer_gap_is_direct": null, "layer_least_direct_gap_eV": 0.76, "layer_least_direct_gap_at": "X", "layer_band_gap_hse06_eV": 2.21, "layer_band_gap_with_spin_orbit_eV": 0.55, "layer_ionisation_energy_eV": 6.04, "layer_electron_affinity_eV": 5.28, "layer_magnetic_order": "antiferromagnetic", "layer_thickness_between_outermost_nuclei_Å": 3.05, "layer_strain_when_freed_percent": 0.0, "layer_spacing_in_the_crystal_Å": 5.91, "shortest_contact_between_layers_Å": 3.6}, "ground_state": {"method": "r²SCAN+rVV10", "program": "dft", "energy_above_hull_meV_per_atom": 72, "magnetic_order": "antiferromagnetic", "kind_of_order_is_decided_in_this_method": false}, "notes_on_the_results": {"notes": ["By an estimate from runs of rigid layers, the crystal would gain 0.4 meV/Å² by sliding its layers to another stacking.", "The layer's gap comes out indirect, with its valence top at X and its conduction bottom at a point 0.9 of the way from Γ to X, but by under 0.1 eV, too little for the method to settle.", "In HSE06, by the DFT code, at the same positions and without spin–orbit coupling, the layer's gap is 2.21 eV. That is from a start with the d or f orbitals filled another way, which ends 85 meV per atom below the usual start, with no atom moved. The crystal's gap in HSE06 is 1.90 eV.", "In the DFT code's r²SCAN+rVV10, the layer's gap is 0.55 eV with spin–orbit coupling and 0.76 eV without. The gaps alone don't show whether it has inverted the bands. The run with the coupling was started with the spins along the layer's normal.", "The cell given is the layer's magnetic one, with 2 times the area of its chemical cell.", "The free layer was relaxed, and its bands calculated, starting from the f orbitals that U fills in the crystal. No f orbital's occupation in the relaxed layer differs from the crystal's by more than 0.02 electrons, once any turn of the ion's bonds is allowed for. Such a filling can distort the layer slightly from the symmetry that is given. Some of the runs have a Hubbard U of 10⁻⁶ eV, which only makes the DFT code report those occupations.", "The remaining notes are on the crystal's structure and ground state.", "The crystal's relaxation moved far from the starting structure."]}, "run_times": {"this_property": ["r²SCAN+rVV10 single point, 19 runs (12 atoms, spin-polarised): from 21 s to 16 min (both of those: 168 k-points) on 16 vCPUs, summing to 76 min.", "r²SCAN+rVV10 relaxation in a fixed cell, 3 runs (12 atoms, 24 k-points, spin-polarised, cell with vacuum, 4 steps): 3.5 to 6.8 min each on 16 vCPUs (Intel Xeon), summing to 17 min.", "r²SCAN+rVV10 single point with band energies, 5 runs (12 atoms, spin-polarised, cell with vacuum): from 56 s to 3.5 min (both of those: 24 k-points, bands at 68 k-points) on 16 vCPUs (Intel Xeon), summing to 8.5 min.", "HSE06 single point with band energies, 2 runs (12 atoms, 10 k-points, bands at 4 k-points, spin-polarised, cell with vacuum): 4.7 to 18 min each on 32 vCPUs (Intel Xeon).", "HSE06 single point with band energies, 2 runs (12 atoms, 30 k-points, bands at 4 k-points, spin-polarised): 4.1 to 4.5 min each on 16 vCPUs (Intel Xeon).", "PBEsol+U single point, 2 runs (12 atoms, 6 k-points, spin-polarised, cell with vacuum): 11 to 52 s each on 16 vCPUs (Intel Xeon).", "PBEsol+U single point, 2 runs (12 atoms, 12 k-points, spin-polarised): 13 to 28 s each on 4 vCPUs (Intel Xeon).", "PBEsol+U search for the lowest filling of the orbitals (12 atoms, 6 k-points, spin-polarised, cell with vacuum, light settings): 20 s on 16 vCPUs (Intel Xeon).", "PBEsol+U search for the lowest filling of the orbitals (12 atoms, 12 k-points, spin-polarised, light settings): 19 s on 4 vCPUs (Intel Xeon).", "r²SCAN+rVV10+SOC single point with band energies, 2 runs (12 atoms, 20 k-points, cell with vacuum): 6.2 min (bands at 14 k-points) and 41 min (with a search for the band edges over many further k-points) on 16 vCPUs (Intel Xeon).", "Together these used 54 vCPU-hours."]}}